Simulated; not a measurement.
{"formula": "LaMoO4", "space_group": "C2/c", "property": "Raman spectrum", "method": {"name": "harmonic modes at Γ, from force constants by displacements in r²SCAN+U", "program": "The DFT code, with our own scripts for the modes and their symmetries", "known_error": "In our tests on 11 magnets with a gap, ten of them with a U, half of 62 measured Raman lines were met within 1.2%, and nine in ten within 3.8%."}, "notes": ["Only a few kinds of bond are examined in naming a mode's motion, so it may also stretch others.", "The magnetic order has less symmetry than the atoms, and the modes are averaged over its domains, so any splitting that it causes is left out.", "Scattering by magnons is left out.", "The remaining notes are on the crystal's structure and ground state.", "The gap in r²SCAN+U may be too narrow, but a U on Mo or W can also open a gap in a crystal that is really a metal.", "r²SCAN+U can choose the wrong magnetic order, or give one to a crystal that really has none.", "A U can give moments to a compound with one d electron that really has none, as it does the metal SrVO₃, and VO₂, whose ions really pair."], "caution": "The crystal's structure or ground state is in some doubt; see the notes after the results.", "values": {"lines_allowed_by_symmetry": 18, "strongest_line_cm-1": null, "strongest_line_percent_of_area": null, "strongest_line_efficiency_1e-9_per_cm_per_sr": null, "total_efficiency_1e-9_per_cm_per_sr": null, "lines": [{"frequency_cm-1": 108, "symmetry": "Bg", "kinetic_energy_and_motion": "La 71%, Mo 24%"}, {"frequency_cm-1": 113, "symmetry": "Bg", "kinetic_energy_and_motion": "La 79%, Mo 18%"}, {"frequency_cm-1": 130, "symmetry": "Ag", "kinetic_energy_and_motion": "La 59%, Mo 34%"}, {"frequency_cm-1": 176, "symmetry": "Ag", "kinetic_energy_and_motion": "O 39%, La 35%, Mo 26%"}, {"frequency_cm-1": 180, "symmetry": "Bg", "kinetic_energy_and_motion": "Mo 46%, La 38%, O 15%"}, {"frequency_cm-1": 195, "symmetry": "Bg", "kinetic_energy_and_motion": "O 50%, Mo 46%; shifts MoO₄ groups"}, {"frequency_cm-1": 214, "symmetry": "Ag", "kinetic_energy_and_motion": "O 91%; turns MoO₄ groups"}, {"frequency_cm-1": 273, "symmetry": "Bg", "kinetic_energy_and_motion": "O 90%; turns MoO₄ groups"}, {"frequency_cm-1": 279, "symmetry": "Ag", "kinetic_energy_and_motion": "O 85%; bends MoO₄ groups"}, {"frequency_cm-1": 333, "symmetry": "Bg", "kinetic_energy_and_motion": "O 68%, Mo 30%"}, {"frequency_cm-1": 333, "symmetry": "Ag", "kinetic_energy_and_motion": "O 98%; bends MoO₄ groups"}, {"frequency_cm-1": 363, "symmetry": "Bg", "kinetic_energy_and_motion": "O 94%; bends MoO₄ groups"}, {"frequency_cm-1": 393, "symmetry": "Bg", "kinetic_energy_and_motion": "O 99%; stretches La–O"}, {"frequency_cm-1": 411, "symmetry": "Ag", "kinetic_energy_and_motion": "O 97%; bends MoO₄ groups"}, {"frequency_cm-1": 581, "symmetry": "Bg", "kinetic_energy_and_motion": "O 93%; stretches Mo–O antisymmetrically"}, {"frequency_cm-1": 617, "symmetry": "Ag", "kinetic_energy_and_motion": "O 85%; stretches Mo–O antisymmetrically"}, {"frequency_cm-1": 674, "symmetry": "Bg", "kinetic_energy_and_motion": "O 81%, Mo 18%; stretches Mo–O antisymmetrically"}, {"frequency_cm-1": 786, "symmetry": "Ag", "kinetic_energy_and_motion": "O 97%; stretches Mo–O symmetrically"}], "optical_modes_by_where_symmetry_allows_them": {"Raman": "8Ag + 10Bg", "infrared": "7Au + 8Bu"}}, "structure": {"cell": {"a": 7.211, "b": 11.551, "c": 5.152, "beta": 129.69}, "sites": [["La", "4e", 0, 0.1333, 0.25], ["Mo", "4e", 0, 0.5966, 0.25], ["O", "8f", 0.1381, 0.2986, 0.6446], ["O", "8f", 0.2298, 0.4655, 0.187]], "relaxed_in": "r²SCAN+U (U = 2.7 eV on Mo)", "starting_structure": "a calculated one from the Alexandria database"}, "ground_state": {"method": "r²SCAN+U", "program": "dft", "energy_above_hull_meV_per_atom": 10, "magnetic_order": "antiferromagnetic"}, "notes_on_the_results": {"notes": ["The lines' areas aren't calculated. The DFT code gives a magnet's only in a GGA, and in PBEsol without a U this one has no gap, or almost none.", "A separate calculation of its harmonic spectrum, by frozen waves, found no imaginary mode at its own wavevectors.", "The remaining notes are on the crystal's structure and ground state.", "Learned potentials relaxed some other structures of this formula and put them higher, and DFT didn't calculate them, so one may still be lower.", "A U works against bonds between atoms of Mo or W, and favours moments in their place: in our tests with r²SCAN, it removed the pairs of MoO₂'s measured structure, and took the real La₂Mo₂O₇ from 9 to 67 meV per atom above the hull. Here such atoms have moments and lie near enough to bond, so those moments, the structure and any gap may be false, and the crystal may seem more stable than it is."]}, "run_times": {"this_property": ["r²SCAN+U finite-difference Γ-point phonons with their ground state (24 atoms, 80 k-points, spin-polarised): 22 min on 16 vCPUs (Intel Xeon).", "PBEsol single point (24 atoms, 30 k-points, spin-polarised): 33 s on 4 vCPUs (Intel Xeon).", "Together these used 5.9 vCPU-hours."]}}